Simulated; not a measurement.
{"formula": "Bi2NiTiO6", "space_group": "R3", "property": "electric field gradients and quadrupole couplings", "method": {"name": "r²SCAN+U (U = 2.4 eV on Ni and 1.4 eV on Ti)", "program": "our DFT code", "known_error": "In our tests on 74 crystals, none a known magnet or with a U, 83 quadrupole couplings lay typically 10% from the measured ones, but small ones can be far off, and in four salts with nearly degenerate d orbitals Fe's Mössbauer splittings were mostly 1.6 to 3 times too large."}, "notes": ["The gradients are for atoms at rest. Vzz is the tensor's principal value of largest size. A coupling is the size of eQVzz/h, for the isotope's tabulated quadrupole moment Q (Stone, IAEA, INDC(NDS)-0833, 2021, and for Bi arXiv:2503.19488). A site's number counts its element's sites in the structure's order. The gradients are calculated with harder PAW data than usual, which can change the gradients at elements other than Bi by about a tenth.", "Spin–orbit coupling is left out, which can move the gradients at and beside Bi. In our tests it moved some heavy elements' by next to nothing, and Bi's in Bi₂Se₃ by over half.", "The gradient at Ni is less sure than the known error says. In our repeats of gradients over 0.3 × 10²¹ V/m² that passed our other checks, our DFT code's and VASP's sizes differed by over a quarter at 17 of 48 sites of Ni and 12 of 44 of Ir, against 4% of all others.", "The gradients are those of the magnetic state, whose order, uneven filling of the orbitals or slight distortion can give a site a gradient or an asymmetry that the structure's symmetry forbids. Where it makes a site's atoms differ, the largest is given. An NQR line leaves out the hyperfine field of that order, which would split it.", "The remaining notes are on the crystal's structure and ground state.", "In our tests on oxides of divalent Mn or Ni, the gap in r²SCAN with a U was mostly too narrow, by up to 1.8 eV.", "With spin–orbit coupling a gap in r²SCAN+U is usually too narrow, so it needn't be nearer the real one than the gap without.", "r²SCAN+U can choose the wrong magnetic order, or give one to a crystal that really has none."], "caution": "Some of these results are doubtful; see the notes after them.", "structure": {"cell": {"a": 5.577, "c": 13.894}, "sites": [["Bi", "3a", 0, 0, 0], ["Bi", "3a", 0, 0, 0.4938], ["Ni", "3a", 0, 0, 0.716], ["Ti", "3a", 0, 0, 0.2193], ["O", "9b", 0.1025, 0.3621, 0.7847], ["O", "9b", 0.1065, 0.768, 0.2828]], "relaxed_in": "r²SCAN+U (U = 2.4 eV on Ni and 1.4 eV on Ti)", "starting_structure": "a calculated one from the Alexandria database"}, "values": {"sites": {"Bi1": {"Vzz_1e21_V_per_m2": -45.1, "asymmetry": 0.0, "Vzz_axis": "along c", "isotope": "209Bi", "quadrupole_coupling_size_MHz": 460, "highest_NQR_line_MHz": 76.6}, "Bi2": {"Vzz_1e21_V_per_m2": -6.72, "asymmetry": 0.0, "Vzz_axis": "along c", "isotope": "209Bi", "quadrupole_coupling_size_MHz": 68.5, "highest_NQR_line_MHz": 11.4}, "Ni": {"Vzz_1e21_V_per_m2": 0.093, "asymmetry": 0.0, "isotope": "61Ni", "quadrupole_coupling_size_MHz": 0.366, "highest_NQR_line_MHz": 0.183}, "Ti": {"Vzz_1e21_V_per_m2": 2.26, "asymmetry": 0.0, "isotope": "49Ti", "quadrupole_coupling_size_MHz": 13.5, "highest_NQR_line_MHz": 2.89}, "O1": {"Vzz_1e21_V_per_m2": -3.01, "asymmetry": 0.65, "isotope": "17O", "quadrupole_coupling_size_MHz": 1.86, "highest_NQR_line_MHz": 0.522}, "O2": {"Vzz_1e21_V_per_m2": 2.04, "asymmetry": 0.97, "isotope": "17O", "quadrupole_coupling_size_MHz": 1.26, "highest_NQR_line_MHz": 0.335}}}, "ground_state": {"method": "r²SCAN+U", "program": "our DFT code", "energy_above_hull_meV_per_atom": 27, "magnetic_order": "antiferromagnetic"}, "notes_on_the_results": {"notes": ["By Löwdin's projections, Bi1's p orbital along the axis of Vzz holds 0.62 electrons, and the two across it 0.52 each on average; Bi2's p orbital along the axis of Vzz holds 0.55 electrons, and the two across it 0.53 each on average. These counts move charge from anions to cations, so they compare only between sites with like neighbours, and to about 0.03 electron. In our tests an imbalance of under 0.2 electron followed the gradient poorly.", "Where the asymmetry is near 1, Vzz's sign and axis say little."]}, "run_times": {"this_property": ["Our DFT code, r²SCAN+U single point with electric field gradients (20 atoms, 196 k-points, spin-polarised, 800 eV cutoff): 61 s on 16 vCPUs (AMD EPYC).", "Our DFT code, r²SCAN+U single point (20 atoms, 196 k-points, spin-polarised): 49 s on 16 vCPUs (AMD EPYC).", "Together these used 29 vCPU-minutes."]}}